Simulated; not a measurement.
{"formula": "Cs4AgSb2Cl12", "space_group": "R-3m", "property": "Mössbauer parameters", "of": {"nucleus": "121Sb"}, "method": {"name": "r²SCAN+rVV10", "program": "dft", "known_error": "In our tests its isomer shifts missed 16 measured ones by 0.5 mm/s on average, and its quadrupole couplings missed 83 measured ones of various elements, three of them Sb's, by 10% in the median."}, "notes": ["The parameters are for atoms at rest. Velocities are for the γ ray of 37.13 keV. The coupling is eQVzz, for the ground level's tabulated quadrupole moment Q of −543 mb (Stone, IAEA, INDC(NDS)-0833, 2021).", "The isomer shift is against InSb, from the density at the nucleus by a straight line that is fitted to the measured shifts of 16 sites. In our tests that line put InSb itself at +0.47 mm/s, and not at zero. How well it ranks similar crystals hasn't been tested.", "Spin–orbit coupling is left out, which can move the gradients at and beside Sb. In our tests it moved some heavy elements' by next to nothing, and Bi's in Bi₂Se₃ by over half."], "caution": "The crystal's structure or ground state is in some doubt; see the notes after the results.", "structure": {"cell": {"a": 7.41, "c": 36.246}, "sites": [["Cs", "6c", 0, 0, 0.1249], ["Cs", "6c", 0, 0, 0.3752], ["Ag", "3a", 0, 0, 0], ["Sb", "6c", 0, 0, 0.2473], ["Cl", "18h", 0.1617, 0.8383, 0.2083], ["Cl", "18h", 0.1647, 0.8353, 0.958]], "relaxed_in": "r²SCAN+rVV10", "starting_structure": "a guess, made by putting other elements into another crystal's structure, and relaxing or resizing it with learned potentials"}, "values": {"sites": {"Sb": {"isomer_shift_mm_per_s": -7.75, "quadrupole_coupling_mm_per_s": 1.42, "Vzz_1e21_V_per_m2": -3.23, "asymmetry": 0, "Vzz_axis": "along c"}}}, "ground_state": {"method": "r²SCAN+rVV10", "program": "dft", "energy_above_hull_meV_per_atom": 0, "magnetic_order": "none"}, "notes_on_the_results": {"notes": ["By Löwdin's projections, Sb's valence shell holds 1.83 s and 2.01 p electrons, of which the p orbital along the axis of Vzz holds 0.69 electrons, and the two across it 0.66 each on average. These counts move charge from anions to cations, so they compare only between sites with like neighbours, and to about 0.03 electron. In our tests an imbalance of under 0.2 electron followed the gradient poorly. In a few test crystals an s electron was worth about −19 mm/s of shift, and a p electron +1.", "The remaining notes are on the crystal's structure and ground state.", "The ground state's Fermi level lies about 0.2 eV below a gap of about 2.4 eV, with 1 hole between them for every 19 atoms.", "In our runs, under 1% of the halogen-rich crystals that began from a measured structure were metals without moments. So the real crystal may distort, split its valences or take moments, and have a gap, though HSE06 seldom opened one in such a metal's own structure."]}, "run_times": {"this_property": ["r²SCAN+rVV10 single point with electric field gradients, 2 runs (19 atoms): 21 s (392 k-points) and 21 s (196 k-points) on 16 vCPUs (AMD EPYC).", "r²SCAN+rVV10 single point (19 atoms, 196 k-points): 23 s on 16 vCPUs (AMD EPYC).", "Together these used 17 vCPU-minutes."]}}